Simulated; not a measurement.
{"formula": "Y3Au3Sb4", "space_group": "I-43d", "property": "surface energy and band edges", "of": {"face": "(1 0 0)", "terminations": ["YAu, with 2 Sb at 0.38 Å beneath it as cut", "2 Sb, with Y2Au2 at 0.86 Å beneath it as cut"]}, "method": {"name": "r²SCAN on a slab, with HSE06 for the band edges that are marked so", "program": "dft", "known_error": "In our tests on ten faces, ionisation energies were on average 0.4 eV off in HSE06 and 0.8 in r²SCAN, and up to 1.1 and 1.7 too low (MgO), and seven faces' affinities 0.3 and 0.4 eV off on average, and up to 0.9 and 1.2; the surface energy is untested."}, "notes": ["The band edges are the crystal's own, and leave out the face's states in the gap, which either side may hold.", "The cut breaks 16.3 Y–Sb (3.39 to 3.47 Å) and 6.1 Au–Sb (2.78 Å) bonds per nm², besides 8.1 Y–Au (3.03 Å) contacts, for the two new faces together.", "The slab's two sides differ, so its energy and stress are their means, and any pair of numbers is in the order of the terminations.", "The slab is bare and stoichiometric. A learned potential (PET-OMat) chose its cut and starting positions, from which r²SCAN relaxed it, with its middle held. A reconstruction may have been missed.", "The values leave out spin–orbit coupling."], "caution": "Some of these results are doubtful; see the notes after them.", "structure": {"cell": {"a": 9.908}, "sites": [["Y", "12a", 0.375, 0, 0.25], ["Au", "12b", 0.875, 0, 0.25], ["Sb", "16c", 0.0867, 0.0867, 0.0867]], "relaxed_in": "r²SCAN", "starting_structure": "a measured one from the Crystallography Open Database", "slab": {"atoms": 100, "thickness_A": 24.8, "surface_cell": {"a": 9.91, "b": 9.91, "gamma": 90.0}}}, "values": {"mean_surface_energy_J_per_m2": 1.0, "ionisation_energy_eV": [4.97, 4.7], "electron_affinity_eV": [4.18, 3.92], "ionisation_energy_hse06_eV": [5.07, 4.81], "electron_affinity_hse06_eV": [4.1, 3.84], "filled_surface_states_above_valence_top_eV": 0.36, "mean_tensile_surface_stress_averaged_over_directions_N_per_m": 0.0, "outer_atoms_move_out_from_slab_middle_A": [{"Au": 1.21, "Y": -0.75}, {"Sb": 0.09}]}, "ground_state": {"method": "r²SCAN", "program": "dft", "energy_above_hull_meV_per_atom": 0, "magnetic_order": "none"}, "notes_on_the_results": {"notes": ["Relaxing moves Sb atoms by up to 1.5 Å, so the values are of a face that has rearranged, and may no longer end as it was cut.", "The surface stress isn't converged with thickness: a thinner slab gives 0.2 N/m.", "Another cut of this face gives 1.04 J/m².", "The remaining notes are on the crystal's structure and ground state.", "Without spin–orbit coupling, a narrow gap in r²SCAN of a compound of Sb, Te, Hg or Tl can be too wide as well as too narrow."]}, "run_times": {"this_property": ["The learned potential PET-OMat, first guess at the structure, which DFT may not use (20 atoms): 9 s on 4 vCPUs (AMD EPYC).", "The learned potential PET-OMat, screening and relaxations of candidate slabs, 3 runs (at most 128 atoms): from 99 s (1 face) to 4.4 min (7 faces) on 16 vCPUs (AMD EPYC), summing to 7.7 min.", "r²SCAN single point, 26 runs: from 31 s (20 atoms, 72 k-points) to 6.2 min (100 atoms, 28 k-points, cell with vacuum) on 16 vCPUs (AMD EPYC), summing to 60 min.", "r²SCAN single point, 3 runs: from 46 s (20 atoms, 63 k-points) to 57 s (40 atoms, 4 k-points, cell with vacuum) on 4 vCPUs (AMD EPYC), summing to 2.7 min.", "r²SCAN relaxation in a fixed cell, 13 runs (cell with vacuum): from 53 s (40 atoms, 9 k-points, 7 steps) to 7.3 min (100 atoms, 15 k-points, 7 steps) on 16 vCPUs (AMD EPYC), summing to 43 min.", "HSE06 single point with band energies (20 atoms, 32 k-points, bands at 1 k-point): 1.8 min on 16 vCPUs (AMD EPYC).", "r²SCAN single point with band energies (20 atoms, 32 k-points, bands at 1 k-point): 14 s on 4 vCPUs (AMD EPYC).", "r²SCAN single point with band energies, 2 runs (cell with vacuum): 2.8 min (60 atoms, 16 k-points, bands at 20 k-points) and 4.2 min (100 atoms, 9 k-points, bands at 14 k-points) on 16 vCPUs (AMD EPYC).", "HSE06 single point, 5 runs (cell with vacuum): from 67 s (40 atoms, 4 k-points) to 9.3 min (60 atoms, 9 k-points) on 16 vCPUs (AMD EPYC), summing to 28 min.", "Together these used 39 vCPU-hours.", "These runs were for 6 cuts of its faces together."]}}